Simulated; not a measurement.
{"formula": "Sc2MgZr", "space_group": "P4/mmm", "property": "surface energy and work function", "of": {"face": "(1 0 0)", "terminations": ["2 Sc, with MgZr at 1.64 Å beneath it as cut", "MgZr, with 2 Sc at 1.64 Å beneath it as cut"]}, "method": {"name": "r²SCAN on a slab", "program": "dft", "known_error": "In our r²SCAN tests, work functions were 0.2 eV too low on average and up to 0.7 (37 faces of 16 crystals), and five elements' mean surface energies within 21% of measurement; compounds' are untested."}, "notes": ["The surface stress is rough: in our test on one face of a metal, it went from 0.8 to 1.9 N/m with the mesh and the thickness.", "The slab's two sides differ, so its energy and stress are their means, and any pair of numbers is in the order of the terminations.", "The slab is bare and stoichiometric. A learned potential (PET-OMat) chose its cut and starting positions, from which r²SCAN relaxed it, with its middle held. A reconstruction may have been missed, and no other thickness was tried."], "structure": {"cell": {"a": 3.281, "c": 8.844}, "sites": [["Sc", "2g", 0, 0, 0.2538], ["Mg", "1c", 0.5, 0.5, 0], ["Zr", "1d", 0.5, 0.5, 0.5]], "relaxed_in": "r²SCAN", "starting_structure": "a calculated one from the Open Quantum Materials Database", "slab": {"atoms": 20, "thickness_A": 16.4, "surface_cell": {"a": 3.28, "b": 8.84, "gamma": 90.0}}}, "values": {"mean_surface_energy_J_per_m2": 1.39, "work_function_eV": [2.97, 3.3], "mean_tensile_surface_stress_averaged_over_directions_N_per_m": 1.3, "outer_atoms_move_out_from_slab_middle_A": [{"Sc": -0.06}, {"Mg": 0.07, "Zr": -0.17}]}, "ground_state": {"method": "r²SCAN", "program": "dft", "energy_above_hull_meV_per_atom": 0, "magnetic_order": "none"}, "notes_on_the_results": {"notes": ["The cut breaks 13.8 Sc–Mg (3.23 Å), 13.8 Sc–Zr (3.18 Å), 6.9 Sc–Sc (3.28 Å), 3.4 Mg–Mg (3.28 Å) and 3.4 Zr–Zr (3.28 Å) bonds per nm², for the two new faces together.", "Another cut of this face gives 1.42 J/m²."]}, "run_times": {"this_property": ["The learned potential PET-OMat, first guess at the structure, which DFT may not use (4 atoms): 10 s on 4 vCPUs (AMD EPYC).", "The learned potential PET-OMat, screening and relaxations of candidate slabs, 3 runs (at most 112 atoms): from 35 s (1 face) to 3.1 min (14 faces) on 16 vCPUs (AMD EPYC), summing to 4.2 min.", "r²SCAN relaxation in a fixed cell (8 atoms, 121 k-points, cell with vacuum, 4 steps): 25 s on 4 vCPUs (Intel Xeon).", "r²SCAN relaxation in a fixed cell, 4 runs (cell with vacuum): from 82 s (20 atoms, 44 k-points, 6 steps) to 1.8 min (40 atoms, 22 k-points, 7 steps) on 16 vCPUs (Intel Xeon), summing to 6.4 min.", "r²SCAN single point, 5 runs: from 14 s (4 atoms, 2,312 k-points) to 39 s (8 atoms, 1,122 k-points) on 4 vCPUs (Intel Xeon), summing to 2.4 min.", "r²SCAN single point, 5 runs: from 22 s (20 atoms, 119 k-points, cell with vacuum) to 1.7 min (40 atoms, 51 k-points, cell with vacuum) on 16 vCPUs, summing to 4.8 min.", "Together these used 4.3 vCPU-hours.", "These runs were for 5 cuts of its faces together."]}}